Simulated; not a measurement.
{"formula": "Sr2CaPd4Ga3", "space_group": "P-4m2", "property": "electric field gradients and quadrupole couplings", "method": {"name": "r²SCAN", "program": "our DFT code", "known_error": "In our tests on 74 crystals, 83 quadrupole couplings of various elements lay typically 10% from the measured ones, and within 25% four times in five, though small ones can be far off."}, "notes": ["The gradients are for atoms at rest. Vzz is the tensor's principal value of largest size. A coupling is the size of eQVzz/h, for the isotope's tabulated quadrupole moment Q (Stone, IAEA, INDC(NDS)-0833, 2021). A site's number counts its element's sites in the structure's order."], "caution": "Some of these results are doubtful; see the notes after them.", "values": {"sites": {"Sr": {"Vzz_1e21_V_per_m2": -1.9, "asymmetry": 0.88, "isotope": "87Sr", "quadrupole_coupling_size_MHz": 14.0, "highest_NQR_line_MHz": 2.18}, "Ca": {"Vzz_1e21_V_per_m2": 3.08, "asymmetry": 0.0, "isotope": "43Ca", "quadrupole_coupling_size_MHz": 3.04, "highest_NQR_line_MHz": 0.652}, "Pd1": {"Vzz_1e21_V_per_m2": 6.24, "asymmetry": 0.0, "isotope": "105Pd", "quadrupole_coupling_size_MHz": 99.6, "highest_NQR_line_MHz": 29.9}, "Pd2": {"Vzz_1e21_V_per_m2": 5.69, "asymmetry": 0.0, "isotope": "105Pd", "quadrupole_coupling_size_MHz": 90.9, "highest_NQR_line_MHz": 27.3}, "Pd3": {"Vzz_1e21_V_per_m2": 13.2, "asymmetry": 0.23, "isotope": "105Pd", "quadrupole_coupling_size_MHz": 210, "highest_NQR_line_MHz": 62.5}, "Ga1": {"Vzz_1e21_V_per_m2": -0.9, "asymmetry": 0.0, "Vzz_axis": "along c", "isotope": "69Ga", "quadrupole_coupling_size_MHz": 3.72, "highest_NQR_line_MHz": 1.86}, "Ga2": {"Vzz_1e21_V_per_m2": -2.77, "asymmetry": 0.07, "Vzz_axis": "along c (towards a neighbouring Pd)", "isotope": "69Ga", "quadrupole_coupling_size_MHz": 11.5, "highest_NQR_line_MHz": 5.73}}}, "structure": {"cell": {"a": 4.425, "c": 10.971}, "sites": [["Sr", "2g", 0, 0.5, 0.2714], ["Ca", "1a", 0, 0, 0], ["Pd", "1c", 0.5, 0.5, 0.5], ["Pd", "1d", 0, 0, 0.5], ["Pd", "2g", 0, 0.5, 0.8446], ["Ga", "1b", 0.5, 0.5, 0], ["Ga", "2g", 0, 0.5, 0.6124]], "relaxed_in": "r²SCAN", "starting_structure": "a calculated one from the Alexandria database"}, "ground_state": {"method": "r²SCAN", "program": "our DFT code", "energy_above_hull_meV_per_atom": 50, "magnetic_order": "none"}, "notes_on_the_results": {"notes": ["At Ga1, a coarser mesh of k-points changes the gradient by 16%.", "By Löwdin's projections, Ga1's p orbital along the axis of Vzz holds 0.79 electrons, and the two across it 0.77 each on average; Ga2's p orbital along the axis of Vzz holds 0.80 electrons, and the two across it 0.73 each on average. These counts move charge from anions to cations, so they compare only between sites with like neighbours, and to about 0.03 electron. In our tests an imbalance of under 0.2 electron followed the gradient poorly.", "The gradient at Pd1, Pd2 and Pd3 is what is left of large parts that cancel. In our repeats of gradients over 0.3 × 10²¹ V/m² that passed our other checks, our DFT code's and VASP's sizes differed by over a quarter at 3 of 36 sites of Pd and 12 of 55 of Pt.", "At Sr, Ca, Pd1, Pd2 and Pd3, a coarser mesh of k-points may change the gradient by up to a quarter, or by 0.04 × 10²¹ V/m² where it is small.", "Where the asymmetry is near 1, Vzz's sign and axis say little."]}, "run_times": {"this_property": ["Our DFT code, r²SCAN single point with electric field gradients (10 atoms, 1,960 k-points): 36 s on 16 vCPUs (AMD EPYC).", "Our DFT code, r²SCAN single point with electric field gradients (10 atoms, 800 k-points): 58 s on 4 vCPUs (AMD EPYC).", "Our DFT code, r²SCAN single point (10 atoms, 384 k-points): 53 s on 4 vCPUs (AMD EPYC).", "Together these used 17 vCPU-minutes."]}}